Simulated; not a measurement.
{"formula": "MnTaSe4", "space_group": "P2/m", "property": "relaxed structure and formation energy", "method": {"name": "r²SCAN+rVV10", "program": "dft", "known_error": "On layered crystals in our tests, it missed measured formation enthalpies by 0.08 eV per atom and volumes by 1.9% on average. Its competing phases and elements may have used any of our builds. Put on one zero, their energies agreed within 0.13 meV per atom in nine of ten, but about one magnetic run in fifty ended in another state."}, "notes": ["The values with spin–orbit coupling rest on a further run, with no atom moved and the spins started along c. All the others leave it out.", "The hull is built from a list of measured and predicted phases of these elements, in the same method. Most of those were relaxed by a learned potential and then loosely by DFT, which in a few left the potential's cell as it was.", "In our tests the cohesive energies of 22 transition metals missed by 0.4 eV per atom on average, and a compound carries its elements' errors in proportion.", "The states at the Fermi level are averaged over about 0.1 eV.", "A label such as Se1 counts that element's sites, in the structure's order.", "The formation energy is relative to antiferromagnetic δ-Mn (lower in r²SCAN+rVV10 than its usual form), bcc Ta and trigonal Se.", "Our list of phases has no other structure of this formula, so none was compared.", "Without a U, r²SCAN+rVV10 can turn an insulating sulfide or selenide with moments into a metal, as r²SCAN did GaV₄S₈ in our tests, though most such metals had no gap in HSE06 either.", "r²SCAN+rVV10 can give a metal moments that are too large, or that the real one lacks, and can choose the wrong order."], "structure": {"cell": {"a": 6.225, "b": 3.577, "c": 6.08, "beta": 89.78}, "sites": [["Mn", "1a", 0, 0, 0], ["Ta", "1e", 0.5, 0.5, 0], ["Se", "2m", 0.3286, 0, 0.2541], ["Se", "2n", 0.1685, 0.5, 0.7562]], "relaxed_in": "r²SCAN+rVV10", "before_relaxation": {"source": "a calculated one from the Alexandria database", "space_group": "P2/m", "cell": {"a": 6.102, "b": 3.546, "c": 6.756, "beta": 90.15}, "sites": [["Mn", "1a", 0, 0, 0], ["Ta", "1e", 0.5, 0.5, 0], ["Se", "2m", 0.3241, 0, 0.2335], ["Se", "2n", 0.1596, 0.5, 0.775]]}}, "values": {"formation_energy_eV_per_atom": -0.792, "energy_above_hull_meV_per_atom": 26, "cohesive_energy_eV_per_atom": 4.56, "band_gap_eV": 0.0, "states_at_fermi_level_per_eV_per_atom": 0.33, "unenhanced_sommerfeld_coefficient_mJ_per_K2_per_mol_of_atoms": 0.79, "density_g_per_cm3": 6.77, "volume_Å3_per_atom": 22.56, "magnetic_order": "ferromagnetic", "kind_of_order_is_decided_in_this_method": true, "net_moment_μB_per_formula_unit": 3.89, "formation_energy_with_spin_orbit_eV_per_atom": -0.791, "band_gap_with_spin_orbit_eV": 0.0, "states_at_fermi_level_with_spin_orbit_per_eV_per_atom": 0.35, "dimensions_of_bonding": 2, "is_polar": false, "nearest_neighbours_Å": {"Mn–Se": 2.55, "Ta–Se": 2.55}, "neighbours": {"Mn": "6 Se (4 at 2.55 and 2 at 2.57 Å) [MnSe₆ octahedron]", "Ta": "6 Se (2 at 2.55 and 4 at 2.59 Å) [TaSe₆ octahedron]", "Se1": "1 Mn at 2.57 Å and 2 Ta at 2.59 Å", "Se2": "1 Ta at 2.55 Å and 2 Mn at 2.55 Å"}, "shortest_distances_of_other_pairs_Å": {"Mn–Mn": 3.58, "Ta–Ta": 3.58, "Mn–Ta": 3.59}, "lowest_mixture_of_other_formulas": [{"formula": "TaSe3", "space_group": "P2_1/m", "share_of_atoms": 0.667, "formation_energy_eV_per_atom": -0.762, "structure_is_from": "the Materials Project"}, {"formula": "MnSe", "space_group": "P6_3/mmc", "share_of_atoms": 0.333, "formation_energy_eV_per_atom": -0.93, "structure_is_from": "the Materials Project"}], "energy_above_that_mixture_meV_per_atom": 26}, "notes_on_the_results": {"notes": ["DFT reaches this structure both by itself and after a learned potential has taken the relaxation's first steps. No distortion of lower symmetry was looked for, except any that an order of spins or orbitals brings, so the crystal may be unstable against one.", "Through its 6 Se, Mn shares edges with 2 Mn and 4 Ta. Through its 6 Se, Ta shares edges with 4 Mn and 2 Ta.", "The strongest bonds, judged by their lengths, form layers, and the shortest contact between those is Se–Se at 3.67 Å."]}, "run_times": {"relaxation_and_ground_state": ["The learned potential PET-OMat, first guess at the structure, which DFT may not use (6 atoms): 7 s on 4 vCPUs (Intel Xeon).", "r²SCAN+rVV10 single point, 8 runs (6 atoms, spin-polarised): from 6 s (60 k-points) to 15 s (224 k-points, light settings) on 4 vCPUs (AMD EPYC), summing to 93 s.", "r²SCAN+rVV10 single point, 16 runs (spin-polarised, light settings): from 6 s (6 atoms, 250 k-points) to 26 s (24 atoms, 64 k-points) on 16 vCPUs (AMD EPYC), summing to 3.0 min.", "r²SCAN+rVV10 relaxation, 9 runs (spin-polarised): from 7 s (6 atoms, 108 k-points, 3 steps) to 44 s (12 atoms, 144 k-points, 9 steps) on 16 vCPUs (AMD EPYC), summing to 4.1 min.", "r²SCAN+rVV10 single point with band energies (6 atoms, 640 k-points, bands at 452 k-points, spin-polarised): 17 s on 16 vCPUs (AMD EPYC).", "r²SCAN+rVV10 single point with density of states (6 atoms, 128 k-points, 1,024-point k-mesh for the density of states, spin-polarised): 9 s on 16 vCPUs (AMD EPYC).", "r²SCAN+rVV10+SOC single point with density of states (6 atoms, 128 k-points, 1,024-point k-mesh for the density of states): 37 s on 16 vCPUs (AMD EPYC).", "Together these used 2.3 vCPU-hours."]}}